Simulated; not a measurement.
{"formula": "CaNbF6", "space_group": "P-1", "property": "relaxed structure and formation energy", "method": {"name": "r²SCAN", "program": "dft", "known_error": "On oxides and halides in our tests, it missed measured formation enthalpies by 0.07 eV per atom and volumes by 1% on average. Its competing phases and elements may have used one too. Put on one zero, their energies agreed within 0.13 meV per atom in nine of ten, but about one magnetic run in fifty ended in another state."}, "notes": ["A learned potential took the relaxation's first steps, and DFT finished it. No distortion of lower symmetry was looked for, except any that an order of spins or orbitals brings, so the crystal may be unstable against one.", "The hull is built from a list of measured and predicted phases of these elements, in the same method. Most of those were relaxed by a learned potential and then loosely by DFT, which in a few left the potential's cell as it was.", "In our tests the cohesive energies of 22 transition metals missed by 0.4 eV per atom on average, and a compound carries its elements' errors in proportion.", "A label such as F1 counts that element's sites, in the structure's order.", "The crystal's structure is within 0.1 Å of space group C2/m.", "The formation energy is relative to fcc Ca, bcc Nb and F₂ molecules.", "r²SCAN can choose the wrong magnetic order, or give one to a crystal that really has none."], "caution": "Some of these results are doubtful; see the notes after them.", "structure": {"cell": {"a": 5.858, "b": 5.866, "c": 5.868, "alpha": 62.59, "beta": 62.58, "gamma": 62.62}, "sites": [["Ca", "1a", 0, 0, 0], ["Nb", "1h", 0.5, 0.5, 0.5], ["F", "2i", 0.2578, 0.7441, 0.2747], ["F", "2i", 0.2614, 0.2718, 0.7525], ["F", "2i", 0.2731, 0.7369, 0.7321]], "relaxed_in": "r²SCAN", "before_relaxation": {"source": "a guess, made by putting other elements into another crystal's structure, and relaxing or resizing it with learned potentials", "space_group": "R-3", "cell": {"a": 5.89, "c": 15.128}, "sites": [["Ca", "3a", 0, 0, 0], ["Nb", "3b", 0, 0, 0.5], ["F", "18f", 0.0189, 0.4961, 0.2431]]}}, "values": {"formation_energy_eV_per_atom": -3.623, "energy_above_hull_meV_per_atom": 28, "cohesive_energy_eV_per_atom": 5.35, "band_gap_eV": 0.69, "gap_is_direct": false, "least_direct_gap_eV": 0.81, "density_g_per_cm3": 2.72, "volume_Å3_per_atom": 18.85, "magnetic_order": "ferromagnetic", "kind_of_order_is_decided_in_this_method": false, "net_moment_μB_per_formula_unit": 1.0, "dimensions_of_bonding": 3, "is_polar": false, "nearest_neighbours_Å": {"Nb–F": 1.98, "Ca–F": 2.25}, "neighbours": {"Ca": "6 F at 2.25 Å [CaF₆ octahedron]", "Nb": "6 F at 1.98 Å [NbF₆ octahedron, angles 86 to 94°]", "F1": "1 Nb at 1.98 Å and 1 Ca at 2.25 Å", "F2": "1 Nb at 1.98 Å and 1 Ca at 2.25 Å", "F3": "1 Nb at 1.98 Å and 1 Ca at 2.25 Å"}, "lowest_mixture_of_other_formulas": [{"formula": "CaNbF7", "space_group": "Pmmn", "share_of_atoms": 0.675, "formation_energy_eV_per_atom": -3.682, "structure_is_from": "our own calculations"}, {"formula": "Nb2F5", "space_group": "Im-3m", "share_of_atoms": 0.175, "formation_energy_eV_per_atom": -3.022, "structure_is_from": "the Materials Project"}, {"formula": "CaF2", "space_group": "Fm-3m", "share_of_atoms": 0.15, "formation_energy_eV_per_atom": -4.245, "structure_is_from": "the Materials Project"}], "energy_above_that_mixture_meV_per_atom": 28}, "notes_on_the_results": {"notes": ["The crystal's relaxation began in space group R-3 with 8 atoms in the primitive cell, and didn't keep that symmetry.", "Through its 6 F, Ca shares corners with 6 Nb. Through its 6 F, Nb shares corners with 6 Ca.", "Another structure of this formula, one built by analogy with a form of CaVF₆, in space group R-3, lies 1 meV per atom above the crystal, which counts as a tie, and has nearly the same volume.", "The magnetic order is undecided, since the lowest states are too close to rank with confidence.", "The gap depends on the order: in r²SCAN and on the same k-points, another state, with opposed spins and no net moment, has a gap that is 0.05 eV wider.", "The band gap is indirect, from a point near k = (0.44, −0.22, 0.11) to Γ. Both edges of the gap belong to the majority spin. The least direct gap within one spin lies at the zone-boundary point k = (0.5, 0.5, 0). Here k is in the reciprocal axes of the conventional cell.", "Without a U, the gap in r²SCAN of a compound with moments on an open d shell can be several times too narrow."]}, "run_times": {"relaxation_and_ground_state": ["The learned potential PET-MAD, first guess at the structure, which DFT may not use (8 atoms): 14 s on 4 vCPUs (AMD EPYC).", "r²SCAN single point, 4 runs (8 atoms, spin-polarised): from 9 s (4×4×4 k-mesh) to 20 s (256 k-points, light settings) on 4 vCPUs (AMD EPYC), summing to 61 s.", "r²SCAN single point (16 atoms, 108 k-points, spin-polarised, light settings): 9 s on 16 vCPUs (AMD EPYC).", "r²SCAN relaxation, 2 runs (8 atoms, spin-polarised): 33 s (9×9×9 k-mesh, 2 steps) and 94 s (320 k-points, 15 steps) on 16 vCPUs (AMD EPYC).", "r²SCAN single point, 3 runs (8 atoms, light settings): from 6 s (6×6×6 k-mesh) to 18 s (5×5×5 k-mesh, spin-polarised) on 4 vCPUs (AMD EPYC), summing to 40 s.", "r²SCAN single point, 6 runs (spin-polarised): from 14 s (16 atoms, 108 k-points, light settings) to 30 s (32 atoms, 64 k-points, light settings) on 16 vCPUs (AMD EPYC), summing to 1.8 min.", "r²SCAN relaxation, 5 runs (spin-polarised): from 16 s (16 atoms, 126 k-points, 2 steps) to 1.8 min (16 atoms, 64 k-points, 23 steps) on 16 vCPUs (AMD EPYC), summing to 3.3 min.", "r²SCAN single point with band energies, 2 runs (8 atoms, 252 k-points, spin-polarised): 18 s (bands at 422 k-points) and 30 s (bands at 91 k-points) on 16 vCPUs (AMD EPYC).", "Together these used 2.3 vCPU-hours."]}}